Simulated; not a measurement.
{"formula": "BaMn3Ti18O38", "space_group": "P-1", "property": "orbital make-up of the electronic states", "method": {"name": "r²SCAN+U (U = 1.7 eV on Mn and 1.4 eV on Ti), with Löwdin's projections of the states", "program": "our DFT code", "known_error": "In our tests on eleven compounds of Cr to Ni, VASP's U, which acts on other orbitals than our DFT code's, gave the d states 1 to 9 points more of the valence edge, in one made the lowest empty state another band's, and moved the d states' centre up by up to 0.4 eV and the anion's p down by up to 0.6 in the five where those were compared, while another choice of orbitals often changes a share by 10 to 60% of itself."}, "notes": ["Our DFT code projects the states on free atoms' orbitals, made orthogonal by Löwdin's method, and our own script averages over energy, so counts and shares are approximate.", "A shell's centre is the mean energy of the middle 80% of its filled states, over all its element's atoms, and its marks are the means around their 10% and 90% points. Its count includes its share of the bonds, so a formally empty shell has one too.", "What a shell has below the lowest energy that is counted, as in the 2s bands of N, O and F, is left out, so its count can be short.", "Energies are from the valence-band top, and states are counted down to −12 eV, or −17 for Ba 5p. A shell may have gaps between its marks, so its centre is a mean and needn't be a level. Weight in a distant band can pull a mark far out, and the centre too.", "The U lowers the filled states of the shell that it acts on and raises the empty ones, so these figures depend on its size.", "The shares of the highest filled and the lowest empty state are means over any states that are degenerate with them. Those within 0.3 eV can differ, since a flatter band nearby can outweigh that state.", "The rest of the states lies in shells that aren't named, such as most elements' outer s, or in no orbital, as between the atoms. Most metals' empty p shells aren't projected on, so their neighbours' counts and shares take in part of that weight.", "The empty d shell of Ba is projected on for the shares, and not for the counts.", "The d shell of Ba is wide enough to take in part of the neighbours' states, so its weight in the filled states can be too high.", "These states are calculated without spin–orbit coupling, which would split Ba 5p.", "The remaining notes are on the crystal's structure and ground state.", "The crystal's structure is within 0.1 Å of space group R-3.", "In our tests on oxides, the gap in r²SCAN with a U missed measured ones by 0.5 eV on average, and was about as often too wide as too narrow.", "r²SCAN+U can choose the wrong magnetic order, or give one to a crystal that really has none.", "With a U, an order of the d orbitals can distort a crystal far more than it really does."], "caution": "The crystal's structure or ground state is in some doubt; see the notes after the results.", "values": {"filled_shells": {"Ba 5p": {"electrons_per_atom": 5.9, "centre_eV": -12.72, "lower_mark_eV": -12.8, "upper_mark_eV": -11.0}, "Mn 3d": {"electrons_per_atom": 5.1, "centre_eV": -3.91, "lower_mark_eV": -6.6, "upper_mark_eV": -2.2}, "Ti 3d": {"electrons_per_atom": 1.9, "centre_eV": -5.59, "lower_mark_eV": -7.1, "upper_mark_eV": -1.8}, "O 2p": {"electrons_per_atom": 5.0, "centre_eV": -5.16, "lower_mark_eV": -7.0, "upper_mark_eV": -3.4}}, "shares_within_0.3_eV_of_the_valence_band_top_percent": {"Ti 3d": 88, "O 2p": 10, "the rest": 1}, "shares_within_0.3_eV_of_the_conduction_band_bottom_percent": {"Ti 3d": 89, "O 2p": 8, "Mn 3d": 1, "the rest": 2}, "shares_of_the_highest_filled_state_percent": {"Ti 3d": 90, "O 2p": 8, "the rest": 1}, "shares_of_the_lowest_empty_state_percent": {"Ti 3d": 90, "O 2p": 8, "the rest": 2}, "other_spins_edge_below_the_valence_band_top_eV": 1.95, "other_spins_edge_above_the_conduction_band_bottom_eV": 0.11, "top_and_bottom_have_opposite_spins": false}, "structure": {"cell": {"a": 9.206, "b": 9.218, "c": 9.244, "alpha": 68.99, "beta": 69.08, "gamma": 69.11}, "sites": [["Ba", "1a", 0, 0, 0], ["Mn", "1h", 0.5, 0.5, 0.5], ["Mn", "2i", 0.31, 0.3091, 0.3101], ["Ti", "2i", 0.0211, 0.1233, 0.3477], ["Ti", "2i", 0.0866, 0.4711, 0.6367], ["Ti", "2i", 0.1204, 0.3544, 0.021], ["Ti", "2i", 0.1515, 0.7173, 0.3121], ["Ti", "2i", 0.2835, 0.6901, 0.8482], ["Ti", "2i", 0.3105, 0.1514, 0.7155], ["Ti", "2i", 0.3544, 0.0223, 0.1188], ["Ti", "2i", 0.3587, 0.9154, 0.5286], ["Ti", "2i", 0.4689, 0.6366, 0.0875], ["O", "2i", 0.0095, 0.4877, 0.8507], ["O", "2i", 0.0613, 0.7558, 0.8564], ["O", "2i", 0.0743, 0.2438, 0.7061], ["O", "2i", 0.081, 0.6994, 0.539], ["O", "2i", 0.1322, 0.4892, 0.3919], ["O", "2i", 0.1491, 0.9889, 0.5129], ["O", "2i", 0.1549, 0.9373, 0.2378], ["O", "2i", 0.2136, 0.2111, 0.2087], ["O", "2i", 0.2428, 0.1522, 0.9374], ["O", "2i", 0.2455, 0.7039, 0.0749], ["O", "2i", 0.2938, 0.9253, 0.7563], ["O", "2i", 0.2986, 0.4577, 0.9219], ["O", "2i", 0.3055, 0.3753, 0.627], ["O", "2i", 0.3703, 0.6953, 0.6254], ["O", "2i", 0.377, 0.6266, 0.3051], ["O", "2i", 0.3909, 0.132, 0.4911], ["O", "2i", 0.4586, 0.9229, 0.2975], ["O", "2i", 0.485, 0.852, 0.0093], ["O", "2i", 0.4894, 0.3925, 0.1321]], "relaxed_in": "r²SCAN+U (U = 1.7 eV on Mn and 1.4 eV on Ti)", "starting_structure": "a measured one from the Crystallography Open Database"}, "ground_state": {"method": "r²SCAN+U", "program": "our DFT code", "energy_above_hull_meV_per_atom": 0, "magnetic_order": "ferrimagnetic", "kind_of_order_is_decided_in_this_method": false}, "notes_on_the_results": {"notes": ["The highest energy at which Ba 5p holds most of the states is −12.63 eV, and the next band begins 4.80 eV above that.", "The remaining notes are on the crystal's structure and ground state.", "The crystal's relaxation began in space group R-3 with 60 atoms in the primitive cell, and didn't keep that symmetry.", "The magnetic order is undecided, since the lowest states are too close to rank with confidence.", "The electrons with a U may settle in several states, and this is the lowest that a search found in this cell."]}, "run_times": {"this_property": ["Our DFT code, r²SCAN+U single point with density of states, 2 runs (60 atoms, 4×4×4 k-mesh, 7×7×7 k-mesh for the density of states, spin-polarised): 20 min each on 16 vCPUs (AMD EPYC).", "Of these, the runs added for the analysis of the shells (methods run: r²SCAN+U) used 5.5 vCPU-hours.", "Of these, the runs added for the analysis of the band edges (methods run: r²SCAN+U) used 5.3 vCPU-hours.", "A calculation may also rest on runs that weren't added for it."]}}